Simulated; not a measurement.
{"formula": "Hg2Nb2O7", "space_group": "Fd-3m", "property": "dielectric response", "method": {"name": "r²SCAN perturbation theory, at 0 K", "program": "dft", "known_error": "In our tests against measurements, in r²SCAN, electronic permittivities over 5, in transition metals' compounds, were typically 16% too high (12 crystals)."}, "notes": ["In our tests on crystals that have gaps under 1.5 eV and no Pb or Bi, the electronic permittivity was up to 40% off.", "The indices and the reflectance, at normal incidence, hold well below the gap and above the vibrations, and the polarisability is by Clausius and Mossotti's relation.", "Tensors have x along a and y in the plane of a and b, and a Born tensor is that of the atom at its site's listed position, with a row for each direction of the field. An element's sites are numbered in the structure's order.", "The listed frequencies are harmonic, at Γ and transverse, with each degenerate set given once, and a negative one is imaginary. Stability away from Γ wasn't calculated.", "The values leave out spin–orbit coupling."], "values": {"static_permittivity": null, "electronic_permittivity": 6.9, "ionic_permittivity": null, "refractive_index": 2.63, "principal_refractive_indices": [2.626, 2.626, 2.626], "birefringence": 0.0, "reflectance_below_the_gap": 0.201, "electronic_polarisability_Å3_per_formula_unit": 22.8, "static_permittivity_tensor": null, "electronic_permittivity_tensor": [[6.9, 0, 0], [0, 6.9, 0], [0, 0, 6.9]], "born_charges_e": [{"site": "Hg", "mean": 2.8, "tensor": [[2.8, 0.13, 0.13], [0.13, 2.8, 0.13], [0.13, 0.13, 2.8]]}, {"site": "Nb", "mean": 8.79, "tensor": [[8.79, 0.4, 0.4], [0.4, 8.79, 0.4], [0.4, 0.4, 8.79]]}, {"site": "O1", "mean": -2.05}, {"site": "O2", "mean": -3.52, "tensor": [[-2.51, 0, 0], [0, -4.03, -2.44], [0, -2.44, -4.03]]}], "infrared_active_frequencies_cm-1": [-109, 68, 84, 234, 337, 385, 494], "permittivity_that_each_adds": null, "other_optical_frequencies_cm-1": [-54, 59, 59, 149, 153, 184, 209, 268, 277, 292, 316, 364, 421, 429, 487, 529, 587, 872], "highest_polar_longitudinal_frequency_cm-1": 700}, "structure": {"origin_choice": 2, "cell": {"a": 10.483}, "sites": [["Hg", "16c", 0, 0, 0], ["Nb", "16d", 0.5, 0.5, 0.5], ["O", "8a", 0.125, 0.125, 0.125], ["O", "48f", 0.4351, 0.125, 0.125]], "relaxed_in": "r²SCAN", "starting_structure": "a calculated one from the Materials Project"}, "ground_state": {"method": "r²SCAN", "program": "dft", "energy_above_hull_meV_per_atom": 0, "magnetic_order": "none"}, "notes_on_the_results": {"notes": ["The static permittivity is too unsure to count as a result. A vibration at Γ is imaginary, at 109i cm⁻¹, so in r²SCAN the crystal would distort, unless zero-point motion or heat holds it. The ions' response holds only at a minimum. Moving the atoms along the vibration at 109i cm⁻¹ would lower the space group to I4_1md, R3m or Ima2, or further, depending on how its components are combined. From the electrons and the real vibrations alone, the static permittivity would be 30.4. That leaves out a polar vibration that came out imaginary or at zero, so a real crystal's value may be far higher for a field along that vibration's dipole.", "The lowest optical vibration's kinetic energy is 53% O and 43% Nb, and the highest one's 100% O.", "By site, the lowest vibration's kinetic energy is 52% O2 and 43% Nb.", "The structure's symmetry forbids piezoelectricity.", "The remaining notes are on the crystal's structure and ground state.", "At its size, the gap in r²SCAN is typically 20 to 40% too narrow, by our tests, and can be under half the real one."]}, "run_times": {"this_property": ["r²SCAN DFPT Γ-point phonons, permittivity and Born charges with their ground state (22 atoms, 4×4×4 k-mesh, further k-points of its own for the field's response): 13 min on 4 vCPUs (AMD EPYC 7R43)."]}}